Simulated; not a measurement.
{"formula": "Sr2Pd6CuGe", "space_group": "C2/m", "property": "plasma frequency and Fermi velocity", "method": {"name": "r²SCAN", "program": "The DFT code and BoltzTraP2 26.3.1", "known_error": "In our tests on 28 metals, its plasma frequencies missed the measured ones by 13% in the median and were mostly too high, most of all in the magnets Fe and FeSn, at 1.7 and 2.6 times the measured."}, "notes": ["BoltzTraP2 interpolated the bands from 768 irreducible k-points. The sums over the Fermi surface are at 300 K, without spin–orbit coupling. The plasma frequency is Drude's, unscreened. All electrons are taken to have one mean free path λ, which isn't calculated. Correlations that make electrons heavier are left out."], "values": {"plasma_frequency_eV": 3.71, "rms_fermi_velocity_1e5_m_per_s": 5.7, "resistivity_times_mean_free_path_1e-16_ohm_m2": 21.0, "lowest_plasma_frequency_eV": 3.36, "highest_plasma_frequency_eV": 4.08, "resistivity_times_mean_free_path_along_best_axis_1e-16_ohm_m2": 17.1, "resistivity_times_mean_free_path_along_worst_axis_1e-16_ohm_m2": 25.4}, "structure": {"cell": {"a": 11.968, "b": 5.526, "c": 8.262, "beta": 132.08}, "sites": [["Sr", "4i", 0.2604, 0, 0.7971], ["Pd", "4i", 0.2491, 0, 0.3937], ["Pd", "8j", 0.0057, 0.2462, 0.2638], ["Cu", "2a", 0, 0, 0], ["Ge", "2d", 0, 0.5, 0.5]], "relaxed_in": "r²SCAN", "starting_structure": "a calculated one from the Alexandria database"}, "ground_state": {"method": "r²SCAN", "program": "dft", "energy_above_hull_meV_per_atom": 90, "magnetic_order": "none"}, "notes_on_the_results": {"notes": ["The plasma frequency is 4.08 eV at 6° from c, 3.64 along b and 3.36 at 6° from the normal to the bc plane, with a root mean square of 3.71. On their own k-mesh, these sums have 0.33 states per eV and atom at the Fermi level.", "The resistivity times λ is 17.1 × 10⁻¹⁶ Ω m² at 4° from c, 22.1 along b and 25.4 at 4° from the normal to the bc plane, with a harmonic mean of 21.0."]}, "run_times": {"this_property": ["r²SCAN single point with band energies, 5 runs (10 atoms, 245 k-points): from 16 s (bands at 106 k-points) to 26 s (bands at 768 k-points) on 16 vCPUs, summing to 1.9 min.", "BoltzTraP2, band interpolation and Boltzmann transport, 3 runs (10 atoms, 3 bands): from 3 s (106 irreducible k-points) to 4 s (768 irreducible k-points) on 4 vCPUs (AMD EPYC), summing to 11 s.", "Together these used 31 vCPU-minutes."]}}